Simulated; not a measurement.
{"formula": "C5H5CoN5O3", "space_group": "P-1", "property": "magnetic ordering temperature, exchange couplings and magnons", "method": {"name": "r²SCAN+rVV10 fit to collinear orders' energies, with a classical Monte Carlo", "program": "The DFT code and UppASD 6.0.2", "known_error": "On insulators in our tests, it came within a quarter of the measured ordering temperature for 8 of 17, and was mostly too high."}, "notes": ["The couplings are from the energies of collinear orders, with the relaxed crystal held. 16 runs were made, in cells of up to 76 atoms. The k-meshes have 12 to 30 points.", "The magnons are from linear spin-wave theory without anisotropy.", "The Curie–Weiss temperature is much rougher than an ordering temperature, and can have the wrong sign where couplings compete.", "A coupling's neighbours are the number of such pairs that an atom of its first site has, on average.", "With the same couplings, quantum spins S would have mean-field and Curie–Weiss temperatures (S + 1)/S times as large as these classical ones.", "The remaining notes are on the crystal's structure and ground state.", "r²SCAN makes azides too stable beside N₂. So an azide can seem stable though the real one would release energy by giving off N₂.", "Without a U, the gap in r²SCAN+rVV10 of a compound with moments on an open d shell can be several times too narrow.", "r²SCAN+rVV10 can choose the wrong magnetic order, or give one to a crystal that really has none."], "structure": {"cell": {"a": 6.96, "b": 6.993, "c": 7.957, "alpha": 105.83, "beta": 95.57, "gamma": 101.64}, "sites": [["Co", "2i", 0.0613, 0.0427, 0.2179], ["C", "2i", 0.2697, 0.7711, 0.3375], ["C", "2i", 0.3022, 0.8096, 0.7923], ["C", "2i", 0.3792, 0.1054, 0.7169], ["C", "2i", 0.4247, 0.9108, 0.279], ["C", "2i", 0.4985, 0.797, 0.8017], ["O", "2i", 0.097, 0.8083, 0.3266], ["O", "2i", 0.1374, 0.292, 0.4456], ["O", "2i", 0.3196, 0.6396, 0.3979], ["N", "2i", 0.0551, 0.1992, 0.03], ["N", "2i", 0.1577, 0.3503, 0.0129], ["N", "2i", 0.2425, 0.9667, 0.7564], ["N", "2i", 0.2539, 0.4926, 0.9902], ["N", "2i", 0.3639, 0.0603, 0.23], ["H", "2i", 0.0489, 0.2922, 0.5344], ["H", "2i", 0.1934, 0.4313, 0.44], ["H", "2i", 0.1919, 0.6939, 0.8193], ["H", "2i", 0.333, 0.2285, 0.6787], ["H", "2i", 0.4575, 0.3303, 0.1662]], "relaxed_in": "r²SCAN+rVV10", "starting_structure": "a measured one from the Crystallography Open Database"}, "values": {"neel_temperature_K": 7.6, "mean_field_temperature_K": 48, "curie_weiss_temperature_K": 35, "model_keeps_the_order": true, "magnon_bandwidth_meV": 15, "fastest_magnon_speed_km_per_s": 1.1, "slowest_magnon_speed_km_per_s": 0.42, "mean_spins_with_what_they_induce_μB": {"Co": 3.0}, "chief_couplings": [{"pair": "Co–Co", "distance_Å": 3.35, "neighbours": 1, "spins": "parallel", "J_meV": 10.5}, {"pair": "Co–Co", "distance_Å": 4.82, "neighbours": 1, "spins": "opposed", "J_meV": -0.11}, {"pair": "Co–Co", "distance_Å": 6.96, "neighbours": 2, "spins": "opposed", "J_meV": -0.8}, {"pair": "Co–Co", "distance_Å": 7.0, "neighbours": 1, "spins": "opposed", "J_meV": -0.09}, {"pair": "Co–Co", "distance_Å": 7.0, "neighbours": 2, "spins": "parallel", "J_meV": 0.05}, {"pair": "Co–Co", "distance_Å": 7.27, "neighbours": 1, "spins": "parallel", "J_meV": 0.08}, {"pair": "Co–Co", "distance_Å": 7.36, "neighbours": 1, "spins": "opposed", "J_meV": 0.11}]}, "ground_state": {"method": "r²SCAN+rVV10", "program": "dft", "energy_above_hull_meV_per_atom": 248, "magnetic_order": "antiferromagnetic"}, "notes_on_the_results": {"notes": ["They are fitted to E = −Σ J e·e over pairs of unit vectors, so a positive J favours parallel spins. There are 7 couplings, out to 7.4 Å, which take in those of longer bonds. The fit misses the energies by 0.01 meV per spin, where those energies span 12 meV per spin.", "All of one atom's couplings add up to: Co +12.4 meV. In such a sum each counts as positive where it favours this order. In the model, parallel spins lie 1.7 meV per spin above this order, with the structure held.", "In the model this order is stable against every small turn, so no spiral, canting or other order lies lower."]}, "run_times": {"this_property": ["r²SCAN+rVV10 single point, 16 runs (spin-polarised): from 13 s (38 atoms, 30 k-points) to 53 s (76 atoms, 18 k-points) on 16 vCPUs (AMD EPYC), summing to 7.7 min.", "UppASD, classical Heisenberg Monte Carlo temperature scan with the model's ground state and spin waves (4 spins and 18 couplings per cell, supercells of some thousands of spins): 23 s on 16 vCPUs (AMD EPYC).", "Together these used 2.2 vCPU-hours."]}}